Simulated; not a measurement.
{"formula": "MgAl2O4", "space_group": "Fd-3m", "property": "the optical frequencies, with the atoms that move in each", "method": {"name": "lattice dynamics at Γ, starting from the crystal as relaxed in revPBE", "program": "our DFT code", "run_in": "revPBE", "as_run": ["Our DFT code calculated the vibrations at Γ by perturbation theory in revPBE, for the relaxed crystal."], "in_general": "The harmonic frequencies at the zone centre of the primitive cell are calculated in the ground state's own method and magnetic order, for a metal or an insulator. They leave out the longitudinal shift, anharmonicity and the rest of the zone, so they can't show that a crystal is stable. Against 15 or more crystals' measurements, r²SCAN's and HSE06's highest frequency was typically 2 or 3% off, more if soft. Our DFT code gives the force constants, or VASP the forces on displaced atoms, from which our own scripts take them. The scripts impose the crystal's symmetry and the acoustic sum rule, and find the modes."}, "notes": ["Our DFT code calculated the vibrations at Γ by perturbation theory in revPBE, for the relaxed crystal."], "values": {"lowest_optical_vibration_at_Γ_in_cm⁻¹": 252, "highest_vibration_at_Γ_without_the_longitudinal_shift_in_cm⁻¹": 723}, "structure": {"origin_choice": 2, "cell": {"a": 8.219}, "sites": [["Mg", "8a", 0.125, 0.125, 0.125], ["Al", "16d", 0.5, 0.5, 0.5], ["O", "32e", 0.2636, 0.2636, 0.2636]], "relaxed_in": "revPBE", "starting_structure": "a measured one from the Crystallography Open Database"}, "notes_on_the_results": {"notes": ["Optical vibrations at Γ in cm⁻¹, each with the element that has the largest share of its kinetic energy: 252 (×3, 83% Al), 291 (×3, 51% Mg), 297 (×3, 70% Mg), 315 (×3, 100% O), 362 (×2, 100% Al), 377 (×2, 100% O), 419 (×3, 83% O), 434 (×3, 51% Al), 521 (×3, 75% O), 549 (×3, 40% Al), 566 (×2, 100% O), 620 (98% Al), 627 (×3, 95% O), 632 (×3, 56% O), 709 (98% O), 723 (100% O). In a polar crystal these are the transverse frequencies.", "Each element's frequency in cm⁻¹, if one of its atoms moved in every primitive cell, all in step, with the other atoms held, as a root mean square over sites and directions: Mg 375, Al 422 and O 492. The root mean square of all the frequencies at Γ, with the three acoustic ones as zero, is 458 cm⁻¹."]}, "run_times": {"this_calculation": ["Our DFT code, revPBE DFPT Γ-point phonons with their ground state (14 atoms, 4×4×4 k-mesh): 19 s on 4 vCPUs (Intel Xeon)."]}}